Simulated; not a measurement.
{"formula": "Mn2NbS6", "space_group": "C2/m", "property": "lattice thermal conductivity", "of": {"temperature_K": 300}, "method": {"name": "harmonic phonons by finite displacements in r²SCAN+rVV10", "program": "Our DFT code for the forces and phonopy 4.13 for the interpolation, with our own scripts for the force constants and sums", "known_error": "In our tests of r²SCAN, 11 of 136 crystals with a measured structure had an imaginary mode, and in 7 crystals whose lowest mode was at 20i to 73i cm⁻¹, VASP's lay within 9 cm⁻¹ of it."}, "notes": ["The electrons are smeared by 0.15 eV, which weakens any anomaly that comes from the Fermi surface.", "The k-points can move a metal's low modes far: in our tests a denser mesh raised one by half in one metal, and made a large imaginary one real in another.", "Wavevectors q are in the reciprocal axes of the conventional cell.", "The remaining notes are on the crystal's structure and ground state.", "Without a U, r²SCAN+rVV10 can turn an insulating sulfide or selenide with moments into a metal, as r²SCAN did GaV₄S₈ in our tests, though most such metals had no gap in HSE06 either.", "r²SCAN+rVV10 can give a metal moments that are too large, or that the real one lacks, and can choose the wrong order."], "caution": "Some of these results are doubtful; see the notes after them.", "values": {"conductivity_W_per_m_K": null}, "structure": {"cell": {"a": 14.787, "b": 3.35, "c": 7.208, "beta": 107.75}, "sites": [["Mn", "4i", 0.3343, 0, 0.6698], ["Nb", "2a", 0, 0, 0], ["S", "4i", 0.1697, 0, 0.557], ["S", "4i", 0.1748, 0, 0.1084], ["S", "4i", 0.499, 0, 0.2502]], "relaxed_in": "r²SCAN+rVV10", "starting_structure": "a calculated one from the Alexandria database"}, "ground_state": {"method": "r²SCAN+rVV10", "program": "our DFT code", "energy_above_hull_meV_per_atom": 58, "magnetic_order": "ferromagnetic", "kind_of_order_is_decided_in_this_method": false}, "notes_on_the_results": {"notes": ["No conductivity was calculated, since the Boltzmann equation needs every phonon to be real.", "The imaginary modes weren't calculated again with more k-points, although too few can make one where the bands are steep.", "There are imaginary modes at 2 of the 6 wavevectors that were calculated. The lowest calculated mode is 46i cm⁻¹ at q = (1/2, 1/2, 0). It has 91% of its kinetic energy on Nb. Nb moves furthest. So in r²SCAN the crystal would distort at 0 K, but that functional can invent such a mode in a magnetic metal. In our test it gave a stable ferromagnet (hcp Co) a mode of about 250i cm⁻¹ in two codes, where PBEsol has a real one at 266 cm⁻¹.", "The remaining notes are on the crystal's structure and ground state.", "The magnetic order is undecided, since the lowest states are too close to rank with confidence."]}, "run_times": {"this_property": ["Our DFT code, r²SCAN+rVV10 single point, 81 runs (spin-polarised): from 23 s (9 atoms, 384 k-points) to 76 s (18 atoms, 192 k-points) on 16 vCPUs (AMD EPYC), summing to 66 min.", "phonopy, phonon spectrum and thermal properties from given force constants (9 atoms): 2 s on 4 vCPUs (AMD EPYC).", "phonopy, phonon density of states from given force constants (9 atoms): 2 s on 4 vCPUs (AMD EPYC).", "Together these used 18 vCPU-hours."]}}